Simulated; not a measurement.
{"material": "C2/m Nb₆C₅(11-1) on Pm-3m Cu₃Au(111)", "family": "joints between two conductors", "design": {"substrate": "Cu3Au", "film": "Nb6C5", "fit": 1}, "method": "One abrupt interface between two stoichiometric slabs in vacuum, at 0 K, with the film strained to the substrate. Indices are on the axes of each space group's standard setting. Each crystal was relaxed beforehand in r²SCAN+rVV10 in VASP. The learned potential PET-MAD ranked its faces and endings, and with D3 chose the arrangement, and but for magnetic metals and some other magnets set the film's thinning and inner displacements and each slab's far face, which DFT holds as they are. r²SCAN+rVV10 in our DFT code (PAW, 480 eV, dipole correction) relaxed up to 6 Å on each side of the interface, and the same atoms of each slab alone, for up to three pairs of endings. The values are those of the pair with the highest work of separation less the cost of its two cuts, which is the potential's less what the bare slabs gain in DFT.", "check_against_measurements": {"summary": "The works were compared with published values for 30 pairs. The 6 pairs of solid elements, whose values rest on estimated surface energies, were 0.27 J/m² off (root mean square), but the 24 of a metal on a carbide, nitride or boride, mostly measured as liquid drops and then raised by 28% (the median by which the solid metals' calculated surface energies exceed their liquids' measured surface tensions), were 1.3 J/m² too high on average, and their differences hardly beat predicting none (1.15 against 1.26 J/m²). The work functions of 41 faces, nearly all of elements, were 0.31 eV off, and 0.11 eV too low on average. Works between other compounds, and the distance, are unchecked. About a fifth of the library was added after this comparison: most of its magnets, ordered alloys and semimetals, every crystal of over 24 atoms, and those with Pr, Nd or a noble gas.", "properties": {"work of separation": {"bar": "missed, with an error in a change of 1.18 J/m², against a bar of 0.45 and 1.44 for predicting no change", "least_change_taken_as_resolved": "1.45 J/m²"}, "contact potential": {"bar": "missed, with an error in a change of 0.41 eV, against a bar of 0.30 and 0.82 for predicting no change", "least_change_taken_as_resolved": "0.45 eV"}}}, "warnings": ["Nothing tests how far the two crystals would react in time, or whether this interface could be grown. Other faces, endings or oxygen contents can give very different values."], "caution": "Some of these results are doubtful; see the notes after them.", "substrate": {"formula": "Cu3Au", "space_group": "Pm-3m", "lattice_lengths_A": [3.726, 3.726, 3.726], "face": "(111)", "cells_in_the_ending": 1, "outer_planes_before_relaxing": "Cu₃Au, Cu₃Au at 2.2 Å", "on_the_relaxed_bare_face": "each element's outermost atom lies at a depth of 0.0 Å for Au and 0.1 Å for Cu", "bare_work_function_eV": 5.04}, "film": {"formula": "Nb6C5", "space_group": "C2/m", "lattice_lengths_A": [5.478, 9.474, 5.469], "face": "(11-1)", "cells_in_the_ending": 1, "outer_planes_before_relaxing": "Nb₂, C₂ at 0.7 Å, Nb₂ at 1.3 Å, C₂ at 2.0 Å", "on_the_relaxed_bare_face": "each element's outermost atom lies at a depth of 0.0 Å for Nb and 0.4 Å for C", "note": "The lattice lengths are the unstrained crystal's, and the bare levels the strained film's.", "bare_work_function_eV": 3.56}, "fit": "3 cells of Nb₆C₅(11-1) on 4 of Cu₃Au(111), with [1-10] along [10-1], in 96.2 Å² and 195 atoms; the film is strained by +0.8% and −3.7% in the plane and +1.0% along its normal", "values": {"work_of_separation_J_per_m2": 3.06, "shortest_distance_across_A": 1.95, "contact_potential_eV": -1.48}, "standard_errors": {}, "definitions": {"work_of_separation_J_per_m2": "The energy to part the interface into two relaxed slabs, with the film still strained.", "shortest_distance_across_A": "The shortest distance between an atom of the substrate and one of the film.", "contact_potential_eV": "The film's work function less the substrate's, on the bare faces that join."}, "search": ["the learned potential PET-MAD, with D3's dispersion, relaxed 32 placings of 2 pairs of endings, and has a work of separation of 3.29 J/m² for this one", "Cu₃Au ends, before relaxing and in one cell of its face, in Cu₃Au, Cu₃Au at 2.2 Å", "Nb₆C₅ ends, before relaxing and in one cell of its face, in Nb₂, C₂ at 0.7 Å, Nb₂ at 1.3 Å, C₂ at 2.0 Å"], "other_endings": ["in the same DFT with Nb₆C₅ ending in C, Nb₂ at 0.7 Å, C₂ at 1.4 Å, Nb₂ at 2.0 Å, which ranks 0.36 J/m² behind: contact potential −0.68 eV and work of separation 2.73 J/m², with a bare work function of 4.36 eV for Nb₆C₅ and C–Cu nearest across (its joined cell's furthest atom, of Cu, moved 1.27 Å; less sure, for a rearranged joined cell)"], "bonding": "shortest distance across 1.95 Å (C–Cu, the film's atom first); contacts within 1.17 times their covalent radii and 0.7 Å of both atoms' shortest: C–Cu 5.2 per nm² at 1.95–2.23 Å, C–Au 1.0 per nm² at 2.47 Å, Nb–Cu 14.6 per nm² at 2.57–3.23 Å, Nb–Au 7.3 per nm² at 2.66–3.24 Å", "structure": {"cell_A": [[5.269, 0.0, 0.0], [0.0, 18.253, 0.0], [0.0, 0.0, 38.4]], "symbols": "Cu Cu Cu Au Cu Cu Cu Au Cu Cu Cu Au Cu Cu Cu Au Cu Cu Cu Au Cu Cu Cu Au Cu Cu Cu Au Cu Cu Cu Au Cu Cu Cu Au Cu Cu Cu Au Cu Cu Cu Au Cu Cu Cu Au Cu Cu Cu Au Cu Cu Cu Au Cu Cu Cu Au Cu Cu Cu Au Cu Cu Cu Au Cu Cu Cu Au Cu Cu Cu Au Cu Cu Cu Au Cu Cu Cu Au Cu Cu Cu Au Cu Cu Cu Au Cu Cu Cu Au C Nb Nb C C Nb Nb C C Nb Nb C Nb Nb C C Nb Nb C C Nb Nb C Nb Nb C C Nb Nb C C Nb Nb C Nb Nb C C Nb Nb C C Nb Nb C Nb Nb C C Nb Nb C C Nb Nb C Nb Nb C C Nb Nb C C Nb Nb C Nb Nb C C Nb Nb C C Nb Nb C Nb Nb C C Nb Nb C C Nb Nb C Nb Nb C C Nb Nb C C Nb Nb", "substrate_atoms": 96, "positions_from_the_learned_potential_A": [[3.91, 3.83, 7.23], [0.0, 1.47, 7.23], [1.36, 3.83, 7.23], [2.64, 1.52, 7.12], [3.94, 0.77, 9.32], [2.64, 3.03, 9.31], [1.33, 0.77, 9.31], [0.0, 3.04, 9.33], [1.32, 2.28, 11.45], [0.0, 4.57, 11.45], [3.95, 2.28, 11.45], [2.64, 4.56, 11.45], [3.97, 3.77, 13.6], [0.02, 1.46, 13.66], [1.31, 3.75, 13.59], [2.67, 1.52, 13.69], [3.97, 0.75, 16.18], [2.67, 3.06, 15.91], [1.4, 0.76, 15.87], [0.01, 2.97, 15.78], [1.37, 2.35, 17.98], [5.18, 4.8, 17.55], [3.91, 2.74, 18.25], [0.45, 17.72, 17.92], [1.27, 8.4, 7.23], [2.64, 6.03, 7.23], [4.0, 8.39, 7.23], [0.0, 6.09, 7.12], [1.31, 5.33, 9.32], [0.0, 7.6, 9.31], [3.97, 5.33, 9.31], [2.64, 7.61, 9.33], [3.95, 6.85, 11.45], [2.63, 9.13, 11.45], [1.31, 6.84, 11.45], [0.0, 9.13, 11.45], [1.3, 8.36, 13.55], [2.63, 6.07, 13.52], [3.95, 8.38, 13.54], [5.27, 6.07, 13.57], [1.37, 5.26, 15.6], [5.17, 7.73, 15.62], [3.87, 5.31, 15.62], [2.63, 7.6, 15.62], [4.22, 6.78, 18.8], [2.79, 8.81, 17.87], [1.06, 6.91, 17.48], [2.57, 4.94, 17.99], [3.91, 12.96, 7.23], [0.0, 10.6, 7.23], [1.36, 12.96, 7.23], [2.64, 10.65, 7.12], [3.94, 9.9, 9.32], [2.64, 12.16, 9.31], [1.33, 9.9, 9.31], [0.0, 12.17, 9.33], [1.32, 11.41, 11.45], [0.0, 13.69, 11.45], [3.95, 11.41, 11.45], [2.64, 13.69, 11.45], [4.0, 12.91, 13.53], [5.25, 10.67, 13.64], [1.31, 12.94, 13.57], [2.63, 10.61, 13.57], [3.92, 9.95, 15.87], [2.69, 12.16, 15.53], [1.23, 9.82, 15.69], [0.04, 12.24, 15.81], [1.7, 11.2, 17.58], [0.61, 12.95, 18.91], [4.1, 11.48, 18.02], [0.07, 9.22, 18.14], [1.27, 17.52, 7.23], [2.64, 15.16, 7.23], [4.0, 17.52, 7.23], [0.0, 15.22, 7.12], [1.31, 14.46, 9.32], [0.0, 16.72, 9.31], [3.97, 14.46, 9.31], [2.64, 16.73, 9.33], [3.95, 15.97, 11.45], [2.63, 0.0, 11.45], [1.31, 15.97, 11.45], [0.0, 0.0, 11.45], [1.35, 17.51, 13.69], [2.62, 15.31, 13.56], [3.92, 17.51, 13.7], [5.27, 15.26, 13.5], [1.25, 14.56, 15.6], [5.23, 16.73, 15.67], [3.92, 14.49, 15.48], [2.64, 16.72, 16.09], [4.92, 14.96, 17.68], [2.86, 0.37, 18.5], [1.62, 15.59, 18.85], [2.66, 13.7, 17.46], [0.06, 12.72, 31.28], [2.56, 17.01, 30.58], [1.67, 13.8, 30.55], [2.51, 11.93, 30.04], [3.41, 15.03, 30.14], [4.31, 13.07, 29.55], [5.07, 16.12, 29.24], [0.76, 14.15, 28.7], [1.66, 17.22, 28.69], [2.47, 15.33, 28.01], [1.58, 12.23, 27.94], [4.28, 16.38, 27.32], [5.23, 14.45, 26.64], [0.8, 17.43, 26.58], [1.64, 15.54, 25.96], [0.79, 12.51, 25.96], [3.44, 16.64, 25.38], [2.49, 13.62, 25.16], [3.4, 11.67, 24.6], [4.32, 14.73, 24.6], [5.14, 12.84, 23.97], [0.73, 15.84, 23.92], [1.67, 13.89, 23.24], [2.6, 11.96, 22.58], [3.47, 14.97, 22.56], [4.29, 13.07, 21.9], [5.2, 16.13, 21.86], [0.84, 14.19, 21.33], [1.7, 17.23, 21.17], [2.58, 15.31, 20.52], [1.67, 12.27, 20.49], [4.29, 16.41, 19.97], [3.37, 13.39, 19.99], [3.57, 6.63, 31.28], [0.8, 10.92, 30.58], [5.19, 7.71, 30.55], [0.75, 5.85, 30.04], [1.66, 8.94, 30.14], [2.55, 6.99, 29.55], [3.32, 10.03, 29.24], [4.27, 8.07, 28.7], [5.17, 11.14, 28.69], [0.72, 9.25, 28.01], [5.09, 6.15, 27.94], [2.53, 10.29, 27.32], [3.47, 8.36, 26.64], [4.32, 11.35, 26.58], [5.15, 9.46, 25.96], [4.3, 6.43, 25.96], [1.68, 10.56, 25.38], [0.73, 7.54, 25.16], [1.65, 5.59, 24.58], [2.56, 8.64, 24.6], [3.38, 6.75, 23.96], [4.24, 9.75, 23.91], [5.18, 7.8, 23.22], [0.85, 5.87, 22.56], [1.72, 8.87, 22.56], [2.53, 6.97, 21.87], [3.44, 10.04, 21.86], [4.36, 8.1, 21.28], [5.17, 11.15, 21.13], [0.8, 9.21, 20.5], [5.18, 6.17, 20.46], [2.48, 10.36, 20.0], [1.62, 7.31, 19.96], [1.81, 0.55, 31.28], [4.32, 4.84, 30.58], [3.43, 1.63, 30.55], [4.26, 18.01, 30.04], [5.17, 2.86, 30.14], [0.79, 0.9, 29.55], [1.56, 3.95, 29.24], [2.52, 1.98, 28.7], [3.41, 5.06, 28.69], [4.23, 3.16, 28.01], [3.33, 0.06, 27.94], [0.77, 4.21, 27.32], [1.71, 2.28, 26.64], [2.56, 5.26, 26.58], [3.4, 3.37, 25.96], [2.54, 0.34, 25.96], [5.2, 4.48, 25.38], [4.25, 1.46, 25.16], [5.16, 17.76, 24.59], [0.8, 2.56, 24.58], [1.63, 0.67, 23.95], [2.48, 3.66, 23.89], [3.42, 1.72, 23.21], [4.36, 18.04, 22.56], [5.22, 2.79, 22.53], [0.79, 0.89, 21.88], [1.67, 3.94, 21.83], [2.6, 1.99, 21.22], [3.41, 5.05, 21.1], [4.29, 3.1, 20.39], [3.45, 0.07, 20.42], [0.71, 4.25, 19.97], [5.18, 1.18, 19.97]], "relaxed_positions_A": [[3.91, 3.83, 7.23], [0.0, 1.47, 7.23], [1.36, 3.83, 7.23], [2.64, 1.52, 7.12], [3.94, 0.77, 9.32], [2.64, 3.03, 9.31], [1.33, 0.77, 9.31], [0.0, 3.04, 9.33], [1.32, 2.28, 11.45], [0.0, 4.57, 11.45], [3.95, 2.28, 11.45], [2.64, 4.56, 11.45], [3.97, 3.77, 13.6], [0.03, 1.46, 13.66], [1.32, 3.75, 13.6], [2.68, 1.52, 13.71], [3.98, 0.78, 16.33], [2.68, 3.07, 15.91], [1.41, 0.75, 15.9], [0.01, 2.97, 15.79], [1.38, 2.4, 18.0], [5.22, 4.8, 17.56], [3.93, 2.76, 18.25], [0.46, 17.68, 17.95], [1.27, 8.4, 7.23], [2.64, 6.03, 7.23], [4.0, 8.39, 7.23], [0.0, 6.09, 7.12], [1.31, 5.33, 9.32], [0.0, 7.6, 9.31], [3.97, 5.33, 9.31], [2.64, 7.61, 9.33], [3.95, 6.85, 11.45], [2.63, 9.13, 11.45], [1.31, 6.84, 11.45], [0.0, 9.13, 11.45], [1.3, 8.37, 13.55], [2.63, 6.07, 13.52], [3.96, 8.38, 13.55], [5.27, 6.08, 13.58], [1.38, 5.27, 15.61], [5.17, 7.74, 15.64], [3.9, 5.33, 15.63], [2.64, 7.6, 15.62], [4.2, 6.81, 18.81], [2.79, 8.82, 17.88], [1.09, 6.91, 17.48], [2.61, 4.94, 18.01], [3.91, 12.96, 7.23], [0.0, 10.6, 7.23], [1.36, 12.96, 7.23], [2.64, 10.65, 7.12], [3.94, 9.9, 9.32], [2.64, 12.16, 9.31], [1.33, 9.9, 9.31], [0.0, 12.17, 9.33], [1.32, 11.41, 11.45], [0.0, 13.69, 11.45], [3.95, 11.41, 11.45], [2.64, 13.69, 11.45], [4.0, 12.92, 13.53], [5.26, 10.67, 13.64], [1.32, 12.96, 13.58], [2.63, 10.61, 13.57], [3.92, 9.96, 15.9], [2.69, 12.17, 15.51], [1.23, 9.83, 15.7], [0.05, 12.27, 15.84], [1.73, 11.2, 17.57], [0.61, 12.96, 18.9], [4.12, 11.47, 18.08], [0.07, 9.21, 18.15], [1.27, 17.52, 7.23], [2.64, 15.16, 7.23], [4.0, 17.52, 7.23], [0.0, 15.22, 7.12], [1.31, 14.46, 9.32], [0.0, 16.72, 9.31], [3.97, 14.46, 9.31], [2.64, 16.73, 9.33], [3.95, 15.97, 11.45], [2.63, 0.0, 11.45], [1.31, 15.97, 11.45], [0.0, 0.0, 11.45], [1.36, 17.52, 13.68], [2.62, 15.32, 13.56], [3.92, 17.52, 13.69], [5.27, 15.28, 13.51], [1.25, 14.6, 15.61], [5.25, 16.76, 15.66], [3.91, 14.51, 15.48], [2.68, 16.73, 16.24], [4.89, 14.95, 17.69], [2.79, 0.4, 18.59], [1.6, 15.57, 18.88], [2.66, 13.69, 17.46], [0.06, 12.72, 31.31], [2.56, 17.01, 30.6], [1.68, 13.8, 30.57], [2.51, 11.94, 30.06], [3.42, 15.03, 30.16], [4.31, 13.08, 29.57], [5.08, 16.12, 29.26], [0.76, 14.16, 28.72], [1.66, 17.23, 28.71], [2.48, 15.34, 28.03], [1.58, 12.24, 27.96], [4.29, 16.38, 27.34], [5.23, 14.45, 26.66], [0.81, 17.44, 26.6], [1.64, 15.55, 25.98], [0.79, 12.52, 25.98], [3.44, 16.65, 25.4], [2.49, 13.63, 25.18], [3.4, 11.68, 24.61], [4.31, 14.73, 24.62], [5.12, 12.86, 24.0], [0.71, 15.85, 23.95], [1.65, 13.9, 23.27], [2.6, 11.97, 22.59], [3.45, 14.99, 22.58], [4.27, 13.08, 21.93], [5.18, 16.14, 21.89], [0.83, 14.18, 21.34], [1.68, 17.23, 21.16], [2.58, 15.3, 20.55], [1.67, 12.27, 20.51], [4.27, 16.42, 20.0], [3.37, 13.4, 20.0], [3.57, 6.64, 31.31], [0.81, 10.93, 30.6], [5.19, 7.72, 30.57], [0.75, 5.85, 30.06], [1.66, 8.95, 30.16], [2.55, 6.99, 29.57], [3.32, 10.04, 29.26], [4.27, 8.07, 28.72], [5.17, 11.15, 28.71], [0.72, 9.25, 28.03], [5.09, 6.15, 27.96], [2.53, 10.3, 27.34], [3.47, 8.37, 26.66], [4.32, 11.35, 26.6], [5.16, 9.46, 25.98], [4.3, 6.43, 25.98], [1.69, 10.57, 25.4], [0.74, 7.55, 25.18], [1.64, 5.59, 24.6], [2.55, 8.65, 24.61], [3.37, 6.77, 23.99], [4.22, 9.76, 23.95], [5.16, 7.81, 23.25], [0.84, 5.88, 22.57], [1.7, 8.89, 22.58], [2.51, 6.99, 21.9], [3.42, 10.04, 21.89], [4.35, 8.1, 21.3], [5.15, 11.15, 21.12], [0.78, 9.21, 20.51], [5.17, 6.18, 20.49], [2.46, 10.37, 20.01], [1.6, 7.31, 19.97], [1.82, 0.56, 31.31], [4.32, 4.84, 30.6], [3.43, 1.63, 30.57], [4.27, 18.02, 30.06], [5.17, 2.86, 30.16], [0.8, 0.91, 29.57], [1.56, 3.96, 29.26], [2.52, 1.99, 28.72], [3.42, 5.06, 28.71], [4.23, 3.17, 28.03], [3.34, 0.07, 27.96], [0.77, 4.21, 27.34], [1.72, 2.28, 26.66], [2.56, 5.27, 26.6], [3.4, 3.38, 25.98], [2.55, 0.35, 25.98], [5.2, 4.48, 25.4], [4.25, 1.46, 25.18], [5.16, 17.77, 24.61], [0.79, 2.57, 24.59], [1.61, 0.69, 23.98], [2.46, 3.67, 23.93], [3.4, 1.73, 23.23], [4.35, 18.05, 22.57], [5.21, 2.8, 22.54], [0.77, 0.91, 21.89], [1.66, 3.95, 21.86], [2.6, 2.0, 21.25], [3.39, 5.06, 21.1], [4.29, 3.1, 20.43], [3.45, 0.07, 20.46], [0.69, 4.26, 19.99], [5.16, 1.2, 19.96]], "largest_force_eV_per_A": 0.056}, "notes_on_the_results": {"warnings": ["The joined cell has rearranged, moving an atom of Cu in Cu₃Au by 1.4 Å, and another search could end elsewhere."]}, "run_times": ["structure search with the learned potential PET-MAD and D3 (195 atoms): 448 s on 16 vCPUs (AMD EPYC).", "r²SCAN+rVV10 relaxation of a slab in our DFT code, 5 runs (96 to 195 atoms): 176 to 1,171 s each on 16 vCPUs (AMD EPYC, Intel Xeon).", "r²SCAN+rVV10 single point of a slab in our DFT code, 5 runs (96 to 195 atoms): 70 to 813 s each on 16 vCPUs (AMD EPYC, Intel Xeon)."]}